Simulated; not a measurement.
{"material": "amorphous La₀.₇B₀.₃O₁.₂₉N₀.₁₄ on GaN", "family": "amorphous insulators on GaN and silicon carbide", "design": {"channel": "GaN", "host": "La", "guest": "B", "share": 0.3, "nitrogen": 0.1}, "what": "band alignment of amorphous La₀.₇B₀.₃O₁.₂₉N₀.₁₄ on GaN(0001)", "method": "The line-up is the mean of 10 stacks in r²SCAN, and the insulator's edges are the median of 6 vibrating cells in dielectric-dependent PBE0. All were quenched with the learned potential PET-MAD. The channel's edges are HSE06's, with spin–orbit coupling. The code is our DFT code, but for the channel's lattice and spin–orbit shift and the permittivity, which are VASP's. The interfaces are abrupt, with no interlayer. A stack has a gap if r²SCAN gives it over 0.3 eV at its one k-point. The others are averaged in, and the barriers are unsound if they are the majority. The optical permittivity is from r²SCAN in VASP.", "check_against_measurements": {"summary": "Barriers for holes were compared with 18 photoemission values from three groups, mostly of simple oxides on GaN. A change of insulator within one group's values was 0.63 eV off, against 1.03 eV for predicting no change, but among the metal oxides alone it was hardly better than predicting no change. Barriers for electrons failed the same check (1.6 eV off, no better than no change), and oxynitrides, the interface's own dipole and the other properties are unchecked.", "properties": {"barrier for holes": {"bar": "missed, with an error in a change of 0.63 eV, where 0.5 was allowed and predicting no change gives 1.03", "least_change_taken_as_resolved": "0.65 eV"}}, "failed": {"barrier for electrons": "an error in a change of 1.63 eV, against a bar of 0.50 and 1.60 for predicting no change"}}, "known_limit": "Against 12 measured cases on GaN and SiC, ten of this method's conduction edges were within about 0.8 eV, as often high as low. MgO's was about 3 eV too low, and that of an oxide of Al and Ti 1.5 eV too high. So a change in the barrier for electrons between insulators was no better than predicting none.", "caveats": ["By our own rule, a cell is partly crystallised if its cations' strongest Bragg peak is over half a perfect crystal's. Glassy ones have 0.15 to 0.4 of it, and some lie between.", "The hybrid's gaps of these glasses can miss those of real films by about 2 eV either way. Silica's is 9.9 eV against a measured 8.9 (Afanas'ev and Stesmans, 2000), and MgO's barriers on GaN are 2.3 eV for holes and 0.1 for electrons, against a measured 1.2 and 2.8 (Supardan and colleagues, 2019)."], "against_photoemission": "This very pair wasn't compared. In the check's La₂O₃ on GaN, the barrier for holes is 0.97 eV below one group's measured value. Nitrogen moves the valence edge, and this design may miss by another amount.", "percent_of_stacks_with_a_gap": 100.0, "channel_gap_ev": 3.154, "values": {"electron_barrier_ev": 1.834, "hole_barrier_ev": -0.086, "insulator_gap_ev": 4.902, "density_g_cm3": 5.446, "optical_permittivity": 3.901}, "standard_errors_of_sampling": {"electron_barrier_ev": 0.144, "hole_barrier_ev": 0.185, "insulator_gap_ev": 0.167, "density_g_cm3": 0.039, "optical_permittivity": 0.028}, "partly_crystallised_but_counted_with_the_rest": {"stacks": "0 of 10", "cells_of_the_glass": "0 of 6"}, "definitions": "The barrier for holes is the channel's valence edge less the insulator's, and that for electrons is the insulator's conduction edge less the channel's. By our own rule, the glass's valence edge passes over one filled level for every 20 anions, which in oxides usually puts it 0.2 to 0.7 eV under the highest, and with nitrogen can put it further. Its conduction edge passes over up to as many empty levels that are spread over fewer than ten atoms.", "run_times": ["r²SCAN and HSE06 on the channel's crystal in our DFT code (4 atoms): 11 s on 16 vCPUs (Intel Xeon).", "melt, quench and vibrations of the glass with PET-MAD, 6 runs (97 atoms): 753 to 2,177 s each on 4 vCPUs (AMD EPYC, Intel Xeon).", "r²SCAN relaxation of the glass in our DFT code, 6 runs (97 atoms): 154 to 591 s each on 16 vCPUs (AMD EPYC, Intel Xeon).", "levels of the glass in our DFT code, once with HSE06 and twice with dielectric-dependent PBE0, 6 runs (97 atoms): 219 to 763 s each on 16 vCPUs (AMD EPYC, Intel Xeon).", "melt and quench of the insulator on the channel with PET-MAD, 10 runs (281 atoms): 943 to 2,924 s each on 16 vCPUs (AMD EPYC).", "r²SCAN relaxation of the stack in our DFT code, 10 runs (371 atoms): 449 to 1,200 s each on 16 vCPUs (AMD EPYC, Intel Xeon)."]}